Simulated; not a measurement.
{"title": "SiHCl₃(g) → SiCl₃* + H*, at an adatom and the nearest rest atom (bare Ge and bare Ge) on Ge(111)-2×2 with adatoms", "sort": "dissociative adsorption", "process": "epitaxy on Ge from the vapour, or its doping, pretreatment or contamination", "equation": "SiHCl₃(g) → SiCl₃* + H*", "surface": "Ge(111)-2×2 with adatoms: one adatom over a second-layer atom (the T4 site) and one rest atom in each 2×2 unit, as a model of the clean face's larger reconstruction. It is clean. The site is an adatom and the nearest rest atom (Ge and Ge), which are bare. In the equation, * marks a group on the surface.", "molecules": ["trichlorosilane"], "series": [{"series": "dissociative adsorption, as the reaction changes (crystal: Ge; face: (111)-2×2 with adatoms; cover of the other sites: none; at an adatom and the nearest rest atom (bare Ge and bare Ge))", "what_changes": "the reaction", "here": "SiHCl₃(g) → SiCl₃* + H*"}, {"series": "dissociative adsorption, as the crystal changes (reaction: SiHCl₃(g) → SiCl₃* + H*; face: (111)-2×2 with adatoms; cover of the other sites: none; site: an adatom and the nearest rest atom)", "what_changes": "the crystal", "here": "Ge, at an adatom and the nearest rest atom (bare Ge and bare Ge)"}, {"series": "dissociative adsorption, as the face changes (reaction: SiHCl₃(g) → SiCl₃* + H*; crystal: Ge; cover of the other sites: none)", "what_changes": "the face", "here": "(111)-2×2 with adatoms, at an adatom and the nearest rest atom (bare Ge and bare Ge)"}], "method": {"slab": "The slab has 8 atomic layers, and was built at the bulk's r²SCAN+rVV10 lattice constants. Its lowest two layers are held, as is the underside's ending of H. The top's reconstruction and cover were chosen, and weren't tested against others. For this record DFT relaxed all but the 36 held atoms of the slab's 111 (Ge₉₉H₁₂), in a periodic cell of 13.86 by 13.86 Å at 60° (1.66 nm²) that is 30 Å high.", "dft": "Plane-wave PAW DFT in our DFT code, with a cutoff of 510 eV (around which the plane waves fade out), a 2×2 mesh of k-points shifted from Γ by 0.5 and 0.5 of a step, Gaussian smearing of 0.02 eV and a dipole correction. Each gas is one molecule in a box, at the same cutoff. Structures were converged on r²SCAN+rVV10's own forces, to 0.03 eV/Å unless a doubt says otherwise, by our optimiser, in which a learned potential only chooses the next point. Each energy is then a single point with a search for lower electronic states, magnetic ones included. The values in HSE06-D3(BJ), rev-vdW-DF2 and RPBE are such single points on r²SCAN+rVV10's structures, and not those methods' own minima or saddles. RPBE has no dispersion term, so can put a state that dispersion binds, as it does a large adsorbed molecule, far too high.", "search": "Paths were searched with the potential PET-MAD (PET-MAD-S 1.6, learned from r²SCAN without spin), with D3(BJ) added. From 4 choices of reacting atoms it relaxed 101 poses with the bonds half made, tried to climb from 17 of them to saddles, and drove the bonds from 10 other starts, and found 16 paths, repeats included. The choices were of these sorts: SiCl₃ goes to the Ge adatom and H to the Ge rest atom; SiCl₃ goes to the Ge rest atom and H to the Ge adatom. 3 of the lowest paths were then tried in DFT. The record gives one that runs downhill from the gas if there is one, and otherwise the lowest, preferring those without side reactions. Each saddle has a negative curvature in DFT, and was followed down on both sides. A lower path, or another reaction altogether, may exist. Any barrier between the gas and the path's start wasn't searched for in DFT. For the product, DFT also began from a like step's form, with this step's elements put in and relaxed on a learned potential.", "zero_point_terms": "They are harmonic, from the vibrations of 16 atoms at and around the reacting bonds, with all the others held. Each is for r²SCAN+rVV10's own states, and needn't suit a method whose value is between others.", "warnings": "The optimiser's points go through the program's interface for dynamics, which can warn of a trajectory's energy whenever the search jumps to an unrelated structure. A real change of electronic state at a given structure shows against its single point, and is then listed as a doubt."}, "known_errors": ["This sort of step missed our check against measurements. Against 3 measured activation energies of hydrides' and HCl's sticking on Si(001) and Ge(001), with zero-point terms added and the lowest of our mechanisms for each, r²SCAN+rVV10 was off by 0.33 eV on average (98% of their mean size), and too low in each. On the same structures the error was 0.26 eV (77%) in HSE06-D3(BJ), 0.21 eV (62%) in rev-vdW-DF2, 0.19 eV (57%) in RPBE. An apparent activation energy of sticking is only a rough measure of the saddle's energy from the gas.", "In 94 random steps of this kind, a second search with two to four times the tries found a path more than 0.1 eV lower, or one with no barrier, in 6, where barriers averaged 1.0 eV. Six slower ones hadn't ended, and neither search can find a mechanism that wasn't among its routes.", "On our structures, mostly of non-metals, VASP's single points repeated 133 of r²SCAN+rVV10's barriers to 0.008 eV on average (1% of their mean size), and 159 reaction energies to 0.012 eV (1%). A finer k-mesh moved such values by under 0.01 eV on average (under 1%), and by 0.17 eV at most.", "Energies are electronic ones, extrapolated to no smearing, with no zero-point, thermal or entropy terms and no spin–orbit coupling. They hold for this slab and coverage, and the slab's size wasn't varied for this case."], "reacting_bonds": {"site_and_mechanism": "SiCl₃ goes to the Ge rest atom and H to the Ge adatom", "bonds_to_form": ["Si112–Ge3", "H116–Ge110"], "bonds_to_break": ["Si112–H116"], "bonds_free_to_break_or_stay": ["Ge110–Ge4"]}, "outcome": "One saddle was found on the path.", "values": [{"quantity": "barrier", "definition": "The energy of the saddle less that of the adsorbed complex. The path itself starts 0.09 eV above the latter, and no barrier between those two was calculated.", "eV": {"r²SCAN+rVV10": 0.57, "HSE06-D3(BJ)": 0.55, "rev-vdW-DF2": 0.61, "RPBE": 0.82}, "agreement": "The slab's 3 methods with dispersion span 0.06 eV, or 11% of r²SCAN+rVV10's value.", "zero_point_term_to_add_eV": {"r²SCAN+rVV10": -0.03}}, {"quantity": "saddle's energy from the gas", "definition": "The energy of the saddle less that of the reactants apart. It's negative where the saddle lies below the gas's level.", "eV": {"r²SCAN+rVV10": 0.16, "HSE06-D3(BJ)": -0.05, "rev-vdW-DF2": 0.22, "RPBE": 1.03}, "agreement": "The slab's 3 methods with dispersion disagree on the sign, and span 0.27 eV, or 169% of r²SCAN+rVV10's value. RPBE, without dispersion, has the same sign as r²SCAN+rVV10.", "zero_point_term_to_add_eV": {"r²SCAN+rVV10": -0.03}}, {"quantity": "reverse barrier", "definition": "The energy of the saddle less that of the path's end.", "eV": {"r²SCAN+rVV10": 0.48, "HSE06-D3(BJ)": 0.51, "rev-vdW-DF2": 0.4, "RPBE": 0.25}, "agreement": "The slab's 3 methods with dispersion span 0.11 eV, or 23% of r²SCAN+rVV10's value.", "zero_point_term_to_add_eV": {"r²SCAN+rVV10": 0.0}}, {"quantity": "largest rise", "definition": "Each method's own largest rise from one state to a later one, between the reactants and the products, among the states that it calculated. In r²SCAN+rVV10 it's from the adsorbed complex to the saddle.", "eV": {"r²SCAN+rVV10": 0.57, "HSE06-D3(BJ)": 0.55, "rev-vdW-DF2": 0.61, "RPBE": 1.03}, "agreement": "The slab's 3 methods with dispersion span 0.06 eV, or 11% of r²SCAN+rVV10's value.", "zero_point_term_to_add_eV": {"r²SCAN+rVV10": -0.03}}, {"quantity": "adsorption energy", "definition": "The energy of the adsorbed complex less that of the reactants apart. It's negative where the gas binds, before it reacts. Only places near the reacting sites were searched.", "eV": {"r²SCAN+rVV10": -0.41, "HSE06-D3(BJ)": -0.6, "rev-vdW-DF2": -0.39, "RPBE": 0.21}, "agreement": "The slab's 3 methods with dispersion agree on the sign, and span 0.21 eV, or 51% of r²SCAN+rVV10's value. RPBE, without dispersion, has the opposite sign to r²SCAN+rVV10.", "zero_point_term_to_add_eV": {"r²SCAN+rVV10": 0.0}}, {"quantity": "reaction energy", "definition": "The energy of the path's end less that of the reactants apart. It's negative where the step releases energy. The product is the minimum in which this path ends, and may not be the lowest.", "eV": {"r²SCAN+rVV10": -0.32, "HSE06-D3(BJ)": -0.57, "rev-vdW-DF2": -0.18, "RPBE": 0.78}, "agreement": "The slab's 3 methods with dispersion agree on the sign, and span 0.39 eV, or 122% of r²SCAN+rVV10's value. RPBE, without dispersion, has the opposite sign to r²SCAN+rVV10.", "zero_point_term_to_add_eV": {"r²SCAN+rVV10": -0.03}}, {"quantity": "reaction energy to the lowest product found", "definition": "The same equation's energy, to the lowest product found, which DFT relaxed from a form that this or a like step had reached. This case's series take this value. Its route or site, before it relaxed: SiCl₃ goes to the Ge rest atom and H to the Ge adatom. In it Ge3 is bonded to Si112, Ge15, Ge14 and Ge17; Ge4 is bonded to Ge16, Ge13, Ge18 and Ge110; Ge110 is bonded to H116, Ge2, Ge6, Ge4 and Ge16; Si112 is bonded to Cl115, Cl113, Cl114 and Ge3; H116 is bonded to Ge110.", "eV": {"r²SCAN+rVV10": -1.16, "HSE06-D3(BJ)": -1.47, "rev-vdW-DF2": -0.83, "RPBE": -0.12}, "agreement": "The slab's 3 methods with dispersion agree on the sign, and span 0.64 eV, or 55% of r²SCAN+rVV10's value. RPBE, without dispersion, has the same sign as r²SCAN+rVV10."}], "rate_constants": {"about": "log₁₀ of rates in s⁻¹ over one saddle at one site, by harmonic transition-state theory. Each takes its method's energies, and r²SCAN+rVV10's quantum vibrations of the atoms that the zero-point terms cover, with those under 50 cm⁻¹ raised to that. The spread is that of the methods with dispersion. It isn't the whole error, since tunnelling, other paths, anharmonic motion and the other atoms' entropy are left out. None is given where a barrier is too low for the theory, or from a molecule that the method binds by under 3kT. They haven't been checked against measurements, and aren't rates of growth or etching.", "tables": [{"of": "From the gas over the saddle. It's for a free site and an ideal gas at 1 Torr, and holds while adsorbed molecules mostly desorb again. None is given where they would mostly fill the site.", "rates": [{"celsius": 300, "log10_per_second": {"r²SCAN+rVV10": -0.8, "HSE06-D3(BJ)": 1.1, "rev-vdW-DF2": -1.4, "RPBE": -8.5}, "spread_in_decades": 2.5}, {"celsius": 400, "log10_per_second": {"r²SCAN+rVV10": -0.5, "HSE06-D3(BJ)": 1.1, "rev-vdW-DF2": -1.0, "RPBE": -7.0}, "spread_in_decades": 2.1}, {"celsius": 500, "log10_per_second": {"r²SCAN+rVV10": -0.3, "HSE06-D3(BJ)": 1.1, "rev-vdW-DF2": -0.7, "RPBE": -6.0}, "spread_in_decades": 1.8}]}, {"of": "From the adsorbed complex over the saddle. The molecule can desorb instead, so this doesn't rank gases by how readily they react.", "rates": [{"celsius": 300, "log10_per_second": {"r²SCAN+rVV10": 6.9, "HSE06-D3(BJ)": 7.1, "rev-vdW-DF2": 6.6, "RPBE": null}, "spread_in_decades": 0.5}, {"celsius": 400, "log10_per_second": {"r²SCAN+rVV10": 7.6, "HSE06-D3(BJ)": 7.8, "rev-vdW-DF2": 7.3, "RPBE": null}, "spread_in_decades": 0.5}, {"celsius": 500, "log10_per_second": {"r²SCAN+rVV10": 8.1, "HSE06-D3(BJ)": 8.3, "rev-vdW-DF2": 7.9, "RPBE": null}, "spread_in_decades": 0.4}]}, {"of": "Backwards from the path's end over the saddle.", "rates": [{"celsius": 300, "log10_per_second": {"r²SCAN+rVV10": 8.3, "HSE06-D3(BJ)": 8.0, "rev-vdW-DF2": 9.0, "RPBE": 10.3}, "spread_in_decades": 1.0}, {"celsius": 400, "log10_per_second": {"r²SCAN+rVV10": 9.0, "HSE06-D3(BJ)": 8.7, "rev-vdW-DF2": 9.5, "RPBE": 10.7}, "spread_in_decades": 0.8}, {"celsius": 500, "log10_per_second": {"r²SCAN+rVV10": 9.4, "HSE06-D3(BJ)": 9.2, "rev-vdW-DF2": 9.9, "RPBE": 10.9}, "spread_in_decades": 0.7}]}]}, "states": {"about": "All of these are r²SCAN+rVV10's, unless a key names another method. An atom's number is its place in the cell, and a bonded neighbour is any atom within about 1.3 times the sum of the covalent radii, which at a saddle can be a mere contact. Energies count from the surface before the step, with any arriving gas far away. An imaginary wavenumber is from DFT's curvature along a direction that the optimiser's model gave, so its size is a lower limit. Stiff vibrations are the harmonic ones above 1300 cm⁻¹, of the atoms around the reacting bonds alone. Bader's charges are left out where their basins were doubtful, and on a slab with covalent bonds between like atoms, where their signs can mislead. Löwdin's are on another scale, and are too positive by the electrons that their orbitals miss, as their mean shows. A slab's gap and edges are those of the whole thin slab at its k-points, surface states and underside included, so they aren't the material's own. Those points omit Γ, so they can overstate even the slab's gap, and serve only to compare states. Where a molecule has no bound empty level, its LUMO is a state of its box. The dipole is the whole cell's, and is positive where its positive end is on top.", "in_order": [{"state": "the surface before the step", "is": "a minimum", "lengths_Å": {"Ge110–Ge4": 2.63}, "bonded_neighbours_Å": {"Ge3": "Ge14 2.48, Ge17 2.48, Ge15 2.48", "Ge4": "Ge16 2.49, Ge13 2.50, Ge18 2.50, Ge110 2.63", "Ge110": "Ge16 2.59, Ge2 2.62, Ge4 2.63, Ge6 2.63"}, "loewdin_charges_e": {"Ge3": -0.09, "Ge4": 0.03, "Ge110": 0.11, "mean of all atoms": 0.03}, "gap_eV": {"r²SCAN+rVV10": 0.6, "HSE06-D3(BJ)": 0.87}, "band_edges_from_the_vacuum_eV": {"r²SCAN+rVV10": {"highest_filled": -4.81, "lowest_empty": -4.21}, "HSE06-D3(BJ)": {"highest_filled": -4.88, "lowest_empty": -4.01}}, "dipole_e_Å": -0.26}, {"state": "the arriving gas", "is": "a molecule of SiHCl₃", "lengths_Å": {"Si112–H116": 1.47}, "stiff_vibrations_per_cm": [2303], "bonded_neighbours_Å": {"Si112": "H116 1.47, Cl115 2.03, Cl113 2.03, Cl114 2.03", "H116": "Si112 1.47"}, "loewdin_charges_e": {"Si112": 1.09, "H116": -0.08, "mean of all atoms": 0.07}, "homo_lumo_gap_eV": {"r²SCAN+rVV10": 7.45, "HSE06-D3(BJ)": 8.21}}, {"state": "the adsorbed complex", "is": "a minimum off the path, the lowest that was found with the gas whole, which may lie at another site", "energy_eV": -0.41, "lengths_Å": {"Si112–H116": 1.47, "H116–Ge3": 2.88, "Cl115–Ge9": 3.61}, "stiff_vibrations_per_cm": [2283], "bonded_neighbours_Å": {"Ge3": "Ge14 2.48, Ge15 2.48, Ge17 2.49", "Ge9": "Ge23 2.49, Ge20 2.50, Ge21 2.50, Ge109 2.63", "Si112": "H116 1.47, Cl113 2.03, Cl114 2.03, Cl115 2.04", "Cl115": "Si112 2.04", "H116": "Si112 1.47"}, "loewdin_charges_e": {"Ge3": -0.11, "Ge9": 0.03, "Si112": 1.06, "Cl115": -0.21, "H116": -0.1, "mean of all atoms": 0.03}, "gap_eV": {"r²SCAN+rVV10": 0.6, "HSE06-D3(BJ)": 0.87}, "dipole_e_Å": -0.35}, {"state": "the path's start", "is": "a minimum", "energy_eV": -0.32, "lengths_Å": {"Si112–Ge3": 3.89, "H116–Ge110": 2.99, "Si112–H116": 1.47, "Ge110–Ge4": 2.61}}, {"state": "the saddle", "is": "a saddle", "energy_eV": 0.16, "lengths_Å": {"Si112–Ge3": 2.48, "H116–Ge110": 2.31, "Si112–H116": 1.55, "Ge110–Ge4": 2.76}, "angles_deg": {"H116–Si112–Ge3": 75, "Si112–H116–Ge110": 150, "Ge4–Ge110–H116": 156}, "imaginary_wavenumber_per_cm": 35, "stiff_vibrations_per_cm": [1656], "bonded_neighbours_Å": {"Ge3": "Ge14 2.43, Ge15 2.44, Ge17 2.44, Si112 2.48", "Ge4": "Ge16 2.48, Ge18 2.50, Ge13 2.50, Ge110 2.76", "Ge110": "Ge6 2.61, Ge2 2.63, Ge16 2.64, Ge4 2.76", "Si112": "H116 1.55, Cl115 2.07, Cl114 2.12, Cl113 2.14, Ge3 2.48", "H116": "Si112 1.55"}, "loewdin_charges_e": {"Ge3": -0.04, "Ge4": -0.02, "Ge110": 0.2, "Si112": 0.9, "H116": -0.15, "mean of all atoms": 0.03}, "gap_eV": {"r²SCAN+rVV10": 0.57, "HSE06-D3(BJ)": 0.84}, "dipole_e_Å": -0.9}, {"state": "the path's end", "is": "a minimum", "energy_eV": -0.32, "lengths_Å": {"Si112–Ge3": 2.38, "H116–Ge110": 1.6, "Si112–H116": 2.48, "Ge110–Ge4": 3.59}, "stiff_vibrations_per_cm": [1757], "bonded_neighbours_Å": {"Ge3": "Si112 2.38, Ge15 2.44, Ge14 2.44, Ge17 2.44", "Ge4": "Ge13 2.50, Ge18 2.50, Ge16 2.51", "Ge110": "H116 1.60, Ge2 2.60, Ge6 2.60, Ge16 2.78", "Si112": "Cl115 2.06, Cl114 2.06, Cl113 2.06, Ge3 2.38", "H116": "Ge110 1.60"}, "loewdin_charges_e": {"Ge3": -0.04, "Ge4": -0.09, "Ge110": 0.13, "Si112": 0.92, "H116": -0.1, "mean of all atoms": 0.03}, "gap_eV": {"r²SCAN+rVV10": 0.45, "HSE06-D3(BJ)": 0.7}, "dipole_e_Å": -0.49}]}, "structures": {"about": "Positions in Å of the reacting groups and the atoms that hold them, with the vacuum along +z. The slab is periodic in its plane, so two bonded atoms may be printed a cell apart. The minima and saddles are r²SCAN+rVV10's.", "the path's start": "Ge2 9.29 0.10 18.04; Ge3 5.75 2.01 18.74; Ge4 12.60 2.01 18.01; Ge6 9.29 3.92 18.03; Ge13 13.77 -0.14 17.50; Ge14 6.84 0.15 17.51; Ge15 3.62 2.01 17.49; Ge16 10.38 2.01 16.87; Ge17 6.84 3.86 17.50; Ge18 13.77 4.16 17.50; Ge110 10.43 2.01 19.46; Si112 7.57 1.18 22.09; Cl113 5.97 1.86 23.14; Cl114 9.20 1.07 23.29; Cl115 7.15 -0.68 21.36; H116 7.86 2.10 20.98", "the saddle": "Ge2 9.32 0.08 18.03; Ge3 5.79 2.00 18.34; Ge4 12.62 2.01 18.21; Ge6 9.31 3.93 18.02; Ge13 13.76 -0.12 17.52; Ge14 6.91 0.05 17.42; Ge15 3.51 2.01 17.48; Ge16 10.49 2.01 16.94; Ge17 6.90 3.96 17.41; Ge18 13.76 4.13 17.52; Ge110 10.22 2.02 19.56; Si112 6.66 2.06 20.67; Cl113 4.82 2.95 21.32; Cl114 7.84 3.16 22.03; Cl115 6.52 0.10 21.33; H116 7.92 1.94 19.78", "the path's end": "Ge2 9.32 0.03 18.05; Ge3 5.81 2.00 18.14; Ge4 12.82 2.00 18.52; Ge6 9.32 3.98 18.04; Ge13 13.80 -0.05 17.48; Ge14 6.93 -0.03 17.39; Ge15 3.49 2.01 17.38; Ge16 10.66 2.01 17.23; Ge17 6.93 4.04 17.39; Ge18 13.80 4.06 17.48; Ge110 9.44 2.01 19.73; Si112 5.64 2.01 20.51; Cl113 3.66 2.00 21.10; Cl114 6.47 3.68 21.38; Cl115 6.47 0.34 21.38; H116 7.87 2.01 19.42"}, "run_times": ["relaxations with the learned potential PET-MAD and D3(BJ) (111 atoms): 57 s on 8 vCPUs (AMD EPYC).", "search for the step's paths with the learned potential PET-MAD and D3(BJ) (116 atoms): 1,172 s on 16 vCPUs (AMD EPYC).", "r²SCAN+rVV10 relaxation in our DFT code, with the learned potential PET-MAD choosing the steps, 7 runs (111 to 116 atoms): 97 to 2,003 s each on 16 vCPUs (AMD EPYC, AMD EPYC 9755, Intel Xeon).", "r²SCAN+rVV10 single point in our DFT code, with a search for lower electronic states, 10 runs (111 to 116 atoms): 331 to 1,894 s each on 16 vCPUs (AMD EPYC, AMD EPYC 9755, Intel Xeon, Intel Xeon 6975P-C).", "r²SCAN+rVV10 relaxation of a molecule in our DFT code, with the learned potential PET-MAD choosing the steps (5 atoms): 15 s on 8 vCPUs (AMD EPYC).", "r²SCAN+rVV10 single point of a molecule in our DFT code, with a search for lower electronic states (5 atoms): 18 s on 8 vCPUs (AMD EPYC).", "r²SCAN+rVV10 search for saddles and their ends in our DFT code, with the learned potential PET-MAD choosing the steps (116 atoms): 2,528 s on 16 vCPUs (AMD EPYC).", "rev-vdW-DF2 single point in our DFT code, with a search for lower electronic states, 2 runs (111 to 116 atoms): 698 to 1,041 s each on 16 vCPUs (AMD EPYC 9755, Intel Xeon).", "RPBE single point in our DFT code, with a search for lower electronic states, 2 runs (111 to 116 atoms): 260 to 575 s each on 16 vCPUs (AMD EPYC, AMD EPYC 9755).", "HSE06-D3(BJ) single point in our DFT code, with a search for lower electronic states (116 atoms): 39 s on one H100.", "rev-vdW-DF2 single point of a molecule in our DFT code, with a search for lower electronic states (5 atoms): 12 s on 8 vCPUs (AMD EPYC).", "RPBE single point of a molecule in our DFT code, with a search for lower electronic states (5 atoms): 7 s on 8 vCPUs (AMD EPYC).", "HSE06-D3(BJ) single point of a molecule in our DFT code, with a search for lower electronic states (5 atoms): 16 s on 8 vCPUs (AMD EPYC).", "HSE06-D3(BJ) single point in our DFT code, with a search for lower electronic states (111 atoms): 1,882 s on 32 vCPUs (Intel Xeon).", "rev-vdW-DF2 single points on 3 structures in our DFT code, with a search for lower electronic states (116 atoms): 1,411 s on 16 vCPUs (Intel Xeon).", "RPBE single points on 3 structures in our DFT code, with a search for lower electronic states (116 atoms): 2,299 s on 16 vCPUs (Intel Xeon).", "HSE06-D3(BJ) single points on 3 structures in our DFT code, with a search for lower electronic states (116 atoms): 173 s on one H100.", "r²SCAN+rVV10 force constants by finite differences in our DFT code, 4 runs (111 to 116 atoms): 2,016 to 6,221 s each on 16 vCPUs (AMD EPYC, Intel Xeon).", "r²SCAN+rVV10 force constants by finite differences in our DFT code (5 atoms): 65 s on 8 vCPUs (AMD EPYC).", "search for the lowest product with the learned potential PET-MAD and D3(BJ) (116 atoms): 424 s on 16 vCPUs (AMD EPYC)."]}